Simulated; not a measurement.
{"formula": "SrAl2H2", "space_group": "P-3m1", "property": "phonon spectrum", "method": {"name": "harmonic phonons by finite displacements in r²SCAN", "program": "The DFT code for the forces and phonopy 4.13 for the interpolation, with our own scripts for the force constants and sums", "known_error": "In our tests on crystals that r²SCAN makes metals without moments, the entropy at 298 K was typically 2% from the measured one and at worst 13% too low (13 crystals), the highest optical frequency at Γ, without any longitudinal shift, typically 4% and at worst 14% (14), and the zone's boundary wasn't tested."}, "notes": ["The force constants are from frozen waves at 13 distinct wavevectors, on a superlattice that is at least 18 Å across.", "The electrons are smeared by 0.15 eV, which weakens any anomaly that comes from the Fermi surface.", "The sums over the modes are given whether or not the crystal survives to each temperature, and leave out anharmonicity, thermal expansion and the electrons' part.", "The k-points can move a metal's low modes far: in our tests a denser mesh raised one by half in one metal, and made a large imaginary one real in another.", "An instability that the Fermi surface causes between the calculated wavevectors could be missed, as could a weak one to a uniform strain.", "The Debye temperature is that of a Debye spectrum with the same mean frequency, and can lie far from the usual one, which rests on the sound waves.", "The dispersion's lines are in the reciprocal axes of the conventional cell, and run from Γ up to the wave that doubles the primitive cell. A point with * is interpolated, which is least sure for the lowest branches, and can make a real mode imaginary."], "caution": "Some of these results are doubtful; see the notes after them.", "values": {"has_imaginary_modes": false, "highest_frequency_cm-1": 1507, "optical_frequencies_at_gamma_cm-1": [139, 141, 141, 273, 366, 366, 564, 564, 772, 772, 1394, 1471], "frequencies_at_zone_boundary_cm-1": {"L": [83, 86, 95, 146, 170, 203, 288, 316, 354, 629, 683, 684, 709, 1480, 1484], "M": [87, 92, 118, 136, 173, 203, 289, 313, 357, 586, 667, 766, 769, 1428, 1445], "A": [89, 89, 120, 129, 129, 157, 277, 367, 367, 652, 652, 704, 704, 1500, 1502]}, "dispersion_cm-1": {"(ζ, 0, 0)": {"ζ = 0": [0, 0, 0, 139, 141, 141, 273, 366, 366, 564, 564, 772, 772, 1394, 1471], "ζ = 1/8*": [38, 39, 65, 140, 141, 152, 265, 364, 364, 568, 602, 767, 771, 1398, 1468], "ζ = 1/4": [67, 68, 104, 142, 148, 186, 254, 354, 360, 575, 660, 759, 769, 1408, 1461], "ζ = 3/8*": [83, 85, 116, 140, 162, 207, 264, 334, 357, 582, 673, 764, 767, 1421, 1451], "ζ = 1/2": [87, 92, 118, 136, 173, 203, 289, 313, 357, 586, 667, 766, 769, 1428, 1445]}, "(ζ, ζ, 0)": {"ζ = 0": [0, 0, 0, 139, 141, 141, 273, 366, 366, 564, 564, 772, 772, 1394, 1471], "ζ = 1/6*": [67, 84, 109, 145, 159, 190, 250, 347, 360, 571, 674, 748, 777, 1412, 1458], "ζ = 1/4": [80, 95, 112, 163, 176, 207, 254, 314, 360, 560, 690, 725, 793, 1426, 1446], "ζ = 1/3*": [80, 103, 103, 176, 193, 193, 278, 278, 362, 549, 703, 703, 799, 1436, 1436], "ζ = 1/2": [87, 92, 118, 136, 173, 203, 289, 313, 357, 586, 667, 766, 769, 1428, 1445]}, "(0, 0, ζ)": {"ζ = 0": [0, 0, 0, 139, 141, 141, 273, 366, 366, 564, 564, 772, 772, 1394, 1471], "ζ = 1/8*": [32, 32, 40, 140, 140, 152, 273, 366, 366, 574, 574, 766, 766, 1426, 1477], "ζ = 1/4": [60, 60, 74, 138, 138, 169, 274, 366, 366, 600, 600, 747, 747, 1480, 1487], "ζ = 3/8*": [81, 81, 102, 133, 133, 167, 276, 367, 367, 632, 632, 721, 721, 1490, 1508], "ζ = 1/2": [89, 89, 120, 129, 129, 157, 277, 367, 367, 652, 652, 704, 704, 1500, 1502]}}, "density_of_states": {"bin_width_cm-1": 100, "percent_of_modes": [16, 20, 11, 13, 0, 4, 10, 13, 0, 0, 0, 0, 0, 0, 13, 0]}, "mean_frequency_cm-1": 493, "mean_frequency_by_element_cm-1": {"Sr": 97, "Al": 256, "H": 927}, "debye_temperature_of_the_mean_frequency_K": 945, "widest_gap_cm-1": 595, "branch_groups": [{"branches": 3, "range_cm-1": [0, 120], "kinetic_energy_percent": {"Sr": 91}}, {"branches": 3, "range_cm-1": [129, 215], "kinetic_energy_percent": {"Al": 89}}, {"branches": 3, "range_cm-1": [247, 367], "kinetic_energy_percent": {"Al": 98}}, {"branches": 4, "range_cm-1": [549, 799], "kinetic_energy_percent": {"H": 98}}, {"branches": 2, "range_cm-1": [1394, 1507], "kinetic_energy_percent": {"H": 97}}], "zero_point_energy_meV_per_atom": 91.6, "vibrational_free_energy_meV_per_atom": {"50 K": 91, "100 K": 89, "200 K": 79, "298 K": 61, "600 K": -24, "1000 K": -188}, "vibrational_entropy_J_per_K_mol_atoms": {"50 K": 1.9, "100 K": 6.2, "200 K": 14.0, "298 K": 20.1, "600 K": 33.5, "1000 K": 44.9}, "isochoric_heat_capacity_J_per_K_mol_atoms": {"50 K": 4.0, "100 K": 8.7, "200 K": 13.7, "298 K": 16.8, "600 K": 21.3, "1000 K": 23.3}, "isochoric_specific_heat_at_298_K_J_per_g_K": 0.584, "mean_on_site_force_constant_N_per_m": {"Sr": 54, "Al": 140, "H": 60}, "rms_displacement_along_one_axis_at_298_K_Å": {"Sr": 0.105, "Al": 0.093, "H": 0.167}, "rms_displacement_along_one_axis_at_0_K_Å": {"Sr": 0.046, "Al": 0.055, "H": 0.148}, "rms_displacement_by_axis_at_298_K_Å": {"Sr": {"c": 0.113, "perpendicular to c": 0.101}, "Al": {"c": 0.103, "perpendicular to c": 0.088}, "H": {"c": 0.141, "perpendicular to c": 0.178}}}, "structure": {"cell": {"a": 4.52, "c": 4.77}, "sites": [["Sr", "1a", 0, 0, 0], ["Al", "2d", "1/3", "2/3", 0.4592], ["H", "2d", "1/3", "2/3", 0.1031]], "relaxed_in": "r²SCAN", "starting_structure": "a measured one, of the deuterated compound, from the Crystallography Open Database"}, "ground_state": {"method": "r²SCAN", "program": "dft", "energy_above_hull_meV_per_atom": 29, "magnetic_order": "none"}, "notes_on_the_results": {"notes": ["The zone's boundary is listed only where a wave doubles the cell. The softest mode there has 89% of its kinetic energy on Sr and 10% on Al, and moves the atoms mostly along c. Sr moves furthest.", "It's calculated as a metal, without LO–TO splitting, so if the real crystal has a gap, the top of each band of modes may be too low."]}, "run_times": {"this_property": ["r²SCAN single point (5 atoms, 1,152 k-points): 10 s on 4 vCPUs (Intel Xeon).", "r²SCAN single point, 66 runs: from 8 s (10 atoms, 576 k-points) to 82 s (20 atoms, 288 k-points) on 16 vCPUs, summing to 41 min.", "phonopy, phonon spectrum and thermal properties from given force constants (5 atoms): 1 s on 4 vCPUs (Intel Xeon).", "phonopy, phonon density of states from given force constants (5 atoms): 1 s on 4 vCPUs (Intel Xeon).", "phonopy, phonon dispersion from given force constants (5 atoms): 1 s on 4 vCPUs (Intel Xeon).", "Together these used 11 vCPU-hours."]}}